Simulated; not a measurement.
{"formula": "Ir2S3", "space_group": "R-3c", "property": "dielectric response", "method": {"name": "r²SCAN perturbation theory, at 0 K", "program": "dft", "known_error": "In our tests against measurements, in r²SCAN, electronic permittivities over 5, in transition metals' compounds, were typically 16% too high (12 crystals), and static ones under 20 in those compounds were 13% off (10, mostly measured at room temperature)."}, "notes": ["In our tests on crystals that have gaps under 1.5 eV and no Pb or Bi, the electronic permittivity was up to 40% off.", "The indices and the reflectance, at normal incidence, hold well below the gap and above the vibrations, and the polarisability is by Clausius and Mossotti's relation. A single permittivity is a mean over directions, and the single index and the reflectance follow from the mean electronic permittivity. The principal indices are listed lowest first, and the birefringence is their spread.", "Tensors have x along a and y in the plane of a and b, and a Born tensor is that of the atom at its site's listed position, with a row for each direction of the field.", "The listed frequencies are harmonic, at Γ and transverse, with each degenerate set given once. Stability away from Γ wasn't calculated.", "The values leave out spin–orbit coupling.", "The remaining notes are on the crystal's structure and ground state.", "The gap in r²SCAN is typically 20 to 30% too narrow, by our tests."], "caution": "Some of these results are doubtful; see the notes after them.", "values": {"static_permittivity": 16.9, "electronic_permittivity": 16.1, "ionic_permittivity": 0.75, "refractive_index": 4.02, "principal_refractive_indices": [3.986, 3.986, 4.078], "birefringence": 0.092, "reflectance_below_the_gap": 0.362, "electronic_polarisability_Å3_per_formula_unit": 16.3, "static_permittivity_tensor": [[16.7, 0, 0], [0, 16.7, 0], [0, 0, 17.2]], "electronic_permittivity_tensor": [[15.9, 0, 0], [0, 15.9, 0], [0, 0, 16.6]], "born_charges_e": [{"site": "Ir", "mean": -1.52, "tensor": [[-1.6, 0.68, 0], [-0.68, -1.6, 0], [0, 0, -1.35]]}, {"site": "S", "mean": 1.01, "tensor": [[0.5, 0, 0], [0, 1.64, 0.68], [0, 0.5, 0.9]]}], "infrared_active_frequencies_cm-1": [141, 324, 330, 358, 375, 398], "permittivity_that_each_adds": [0.01, 0.07, 0.16, 0.12, 0.11, 0.27], "other_optical_frequencies_cm-1": [137, 156, 176, 182, 186, 303, 352, 370, 376, 405, 440, 461], "highest_polar_longitudinal_frequency_cm-1": 404}, "structure": {"cell": {"a": 5.999, "c": 15.771}, "sites": [["Ir", "12c", 0, 0, 0.1483], ["S", "18e", 0.2969, 0, 0.25]], "relaxed_in": "r²SCAN", "starting_structure": "a calculated one from the Materials Project"}, "ground_state": {"method": "r²SCAN", "program": "dft", "energy_above_hull_meV_per_atom": 0, "magnetic_order": "none"}, "notes_on_the_results": {"notes": ["The k-mesh may be coarse for the vibrations. It wasn't refined further, since a small error in their forces would change the static permittivity by under 4%.", "The least direct gap is only 1.45 eV in r²SCAN, whose gaps are usually too narrow, so the electronic permittivity and the figures that grow with it may be too large. In our tests r²SCAN's ε∞ was 7% above measurement in GaAs, but 29% in Cu₂O, whose band edge has d states.", "Of the 0.75 that the ions add to the mean permittivity, 0.27 comes from the vibration at 398 cm⁻¹ (kinetic energy 91% S), 0.16 from that at 330 cm⁻¹ (99% S) and 0.12 from that at 358 cm⁻¹ (80% S and 20% Ir). The polar vibrations' mean frequency, weighted by what each adds and taken over inverse squares, is 362 cm⁻¹. That leaves out those under 324 cm⁻¹, which together add only 0.01.", "The lowest optical vibration's kinetic energy is 97% Ir, and the highest one's 100% S.", "The structure's symmetry forbids piezoelectricity."]}, "run_times": {"this_property": ["r²SCAN DFPT Γ-point phonons, permittivity and Born charges with their ground state (10 atoms, 162 k-points, further k-points of its own for the field's response): 26 s on 16 vCPUs (AMD EPYC)."]}}